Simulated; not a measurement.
{"material": "amorphous SiO₂/largely crystalline HfO₂ with an oxide layer of Ag", "family": "dipole layers between amorphous silica and largely crystalline hafnia", "design": {"dopant": "Ag", "codopant": null, "share": 50}, "added_cations_1e14_per_cm2": {"Ag": 7.26}, "method": "Learned potentials made this structure. NEP89 quenched the two films, and PET-MAD relaxed them, and then, with every mass set to 25 u, melted the middle of the stack at 5000 K, held it at 3200 K for 4.5 ps, cooled it to 1400 K in 9 ps and then to 100 K, and relaxed it. r²SCAN at 500 eV (PAW, Γ point, dipole correction) then relaxed it for up to 12 steps, towards 0.12 eV/Å. Atoms tagged 0 stayed where the potentials put them, and those tagged 2 moved as one body. The undoped stacks' and crystalline oxides' values were calculated beforehand in the DFT code, with the same PAW files. A threshold shift is the vacuum step of a blank, which is the same stack with a layer of HfO₂, less this stack's.", "check_against_measurements": "This method missed its check: for six elements, differences between mean shifts were 0.32 V off, where 0.25 was allowed and predicting no change gives 0.44. That supports a large change's direction, and not its size. The other quantities are unchecked. No measured shift was compared for Ag.", "limits": "There is no silicon channel, gate metal or fixed charge, and the layer was put at the interface by hand. The potentials have no explicit long-range electrostatics. PET-MAD's energies favour large dipoles more than r²SCAN's do, so it probably exaggerates differences between layers. The slab's free faces can set its gap. The melt's height is fixed by an assumed volume for each oxide, which the added thickness mostly repeats.", "note": "This is one small glass. Its step scatters from glass to glass by 0.6 to 1.2 V, depending on the layer, so only the mean of many is a prediction. A state's shares are as the DFT code divides it among the atoms, and another division would give other shares.", "zero_of_the_shifts": "The blank only adds HfO₂ to HfO₂, which should shift nothing, yet its vacuum step lies 0.26 ± 0.05 V from that of the stack with no layer, for an unknown cause. So the zero of these shifts is unsure by about that much, and those from the blank were mostly more negative than the measured ones.", "threshold_shift_of_all_cells_V": {"mean": -0.943, "standard_error": 0.082, "cells": 121, "mean_from_the_stack_with_no_layer": -0.669}, "r2SCAN": {"vacuum_step_hafnia_less_silica_eV": -1.695, "slab_gap_eV": 1.789, "highest_filled_state_shares": {"Si": 0.02, "O": 0.36, "Hf": 0.0, "Ag": 0.61}, "lowest_empty_state_shares": {"Si": 0.01, "O": 0.35, "Hf": 0.04, "Ag": 0.6}, "threshold_shift_V": 0.215, "largest_force_left_eV_per_angstrom": 0.081, "dopants": {"Ag": {"effective_coordination_number": 2.31, "oxygen_bond_angstrom": 2.205, "share_of_its_oxygens_on_Si": 0.47, "share_of_its_oxygens_on_Hf": 0.73}}, "Si_O_Si_bridges": 43, "oxygens_on_one_Si": 10, "O_O_bonds": 0}, "structure_from_the_learned_potentials": {"cell_angstrom": [10.5, 10.5, 29.0], "elements": "Si O Si O O O O O O Si O O Si O O O Si O O O Si O O O Si O O O O O Si O Si Si Si Si Si Si O O O O O Si Si O O O Si O O Si O Si Si O O Si O Si O O O O Si O O O O O Si O O Hf O O O O O O O O Hf Hf O Hf O O Hf O O O O O O O O O Hf Hf Hf Hf Hf Hf Hf O Hf O O O O O Hf Hf Hf Hf O O O Hf O O O Hf O O O Hf O O O O O Hf Hf O O O O Hf O Hf O O Ag Ag Ag Ag Ag O O Ag Ag O Ag O", "tags": "001010011000010001111111000001010000111000110110110101100110010001101110211221221112112121212112221212111221111211212211222211222212122112121221111111111111", "positions_angstrom": [[4.132, 8.754, 6.159], [2.688, 8.373, 5.457], [8.081, 9.856, 13.409], [7.721, 10.191, 6.52], [9.48, 10.209, 14.082], [3.812, 10.216, 6.767], [1.936, 1.716, 6.277], [4.08, 3.016, 10.436], [3.902, 9.051, 12.311], [5.612, 3.394, 6.871], [0.353, 2.418, 8.367], [10.269, 0.332, 6.873], [8.254, 7.881, 8.694], [9.432, 2.861, 10.534], [8.756, 3.938, 8.129], [3.432, 5.638, 8.577], [9.342, 2.672, 8.961], [1.572, 2.668, 10.565], [2.161, 6.05, 13.055], [6.444, 1.981, 10.55], [4.698, 8.491, 10.961], [6.206, 4.741, 10.576], [8.047, 8.415, 12.672], [0.33, 4.691, 11.674], [0.407, 1.832, 6.829], [3.043, 1.366, 8.547], [9.001, 9.326, 8.677], [4.945, 4.82, 6.448], [0.233, 7.231, 5.778], [1.531, 6.562, 10.416], [9.237, 6.753, 6.217], [3.632, 7.976, 9.851], [8.638, 3.799, 6.502], [2.546, 6.866, 9.202], [3.883, 5.871, 7.022], [1.753, 7.31, 6.304], [1.011, 6.122, 11.918], [6.05, 3.398, 15.755], [3.019, 0.644, 11.106], [9.83, 2.774, 6.002], [2.514, 5.866, 6.127], [5.71, 3.415, 8.475], [0.173, 2.369, 12.846], [0.283, 3.1, 11.444], [7.04, 8.724, 6.301], [6.519, 4.941, 15.763], [7.057, 9.86, 14.681], [8.46, 1.379, 8.483], [5.627, 3.308, 10.06], [7.664, 0.377, 12.2], [4.424, 7.41, 7.047], [8.711, 6.98, 12.975], [5.634, 8.903, 5.497], [6.808, 6.195, 10.988], [6.268, 0.616, 11.418], [9.16, 6.843, 7.84], [8.917, 5.226, 5.789], [2.915, 1.923, 10.102], [7.78, 7.072, 10.001], [3.354, 1.25, 6.978], [6.888, 8.104, 7.823], [10.258, 7.031, 12.476], [7.098, 3.296, 6.206], [4.581, 2.198, 6.467], [8.854, 0.055, 7.633], [5.164, 0.89, 12.572], [5.714, 9.77, 10.594], [1.863, 7.658, 7.924], [7.794, 5.864, 12.228], [5.575, 7.182, 11.389], [3.704, 0.19, 12.517], [8.114, 7.74, 5.554], [9.215, 1.516, 23.489], [4.395, 9.322, 16.941], [0.119, 6.317, 18.713], [6.406, 1.514, 23.539], [9.216, 5.018, 23.486], [1.893, 8.658, 19.85], [1.476, 3.265, 21.727], [3.972, 8.515, 23.49], [5.33, 4.533, 19.229], [2.597, 4.916, 19.892], [6.926, 0.67, 16.166], [0.01, 10.263, 23.115], [8.815, 3.345, 18.105], [3.809, 3.132, 19.334], [3.966, 1.521, 23.485], [7.057, 2.377, 14.933], [7.844, 1.516, 22.016], [6.271, 9.979, 17.833], [4.008, 6.764, 21.53], [5.744, 8.394, 20.14], [9.222, 8.517, 23.489], [6.613, 6.698, 18.1], [7.839, 5.076, 19.892], [3.964, 5.019, 23.49], [6.405, 5.014, 23.54], [4.001, 3.272, 21.53], [8.914, 10.437, 19.025], [5.26, 6.765, 23.116], [6.966, 6.828, 16.086], [2.595, 5.016, 22.014], [7.082, 3.253, 19.066], [8.667, 6.734, 18.968], [5.182, 6.616, 19.477], [6.726, 3.266, 21.726], [0.013, 6.765, 23.111], [0.196, 0.593, 18.917], [8.728, 7.292, 17.041], [5.357, 1.893, 19.629], [8.645, 0.306, 17.111], [9.252, 3.264, 21.532], [1.871, 6.73, 19.362], [2.062, 10.497, 18.859], [7.843, 5.016, 22.015], [5.639, 10.344, 19.762], [9.255, 10.264, 21.532], [1.157, 5.016, 23.537], [2.488, 10.196, 16.855], [3.18, 1.742, 15.768], [1.156, 1.514, 23.543], [6.413, 8.517, 23.541], [6.73, 10.264, 21.723], [5.256, 3.266, 23.113], [7.736, 1.324, 19.848], [1.428, 2.651, 15.498], [6.731, 6.767, 21.729], [5.263, 10.264, 23.114], [1.48, 10.266, 21.727], [4.006, 10.262, 21.532], [8.446, 8.58, 19.709], [9.256, 6.767, 21.529], [2.561, 1.582, 19.981], [2.599, 8.517, 22.016], [2.592, 1.516, 22.016], [4.861, 0.423, 15.923], [2.972, 0.62, 13.876], [1.482, 6.767, 21.721], [3.611, 7.082, 18.35], [0.006, 3.264, 23.116], [4.521, 3.176, 15.28], [7.848, 8.516, 22.017], [1.163, 8.514, 23.538], [3.989, 9.882, 18.843], [1.728, 4.334, 14.283], [10.322, 2.855, 16.778], [9.623, 4.939, 15.266], [0.087, 3.422, 19.563], [3.745, 7.112, 14.2], [8.48, 6.692, 14.559], [5.195, 7.808, 15.804], [0.921, 0.247, 13.805], [8.909, 2.517, 13.916], [3.175, 2.368, 17.648], [9.728, 8.884, 15.864], [6.293, 2.675, 17.233]]}, "structure_after_r2SCAN": {"cell_angstrom": [10.5, 10.5, 29.0], "elements": "Si O Si O O O O O O Si O O Si O O O Si O O O Si O O O Si O O O O O Si O Si Si Si Si Si Si O O O O O Si Si O O O Si O O Si O Si Si O O Si O Si O O O O Si O O O O O Si O O Hf O O O O O O O O Hf Hf O Hf O O Hf O O O O O O O O O Hf Hf Hf Hf Hf Hf Hf O Hf O O O O O Hf Hf Hf Hf O O O Hf O O O Hf O O O Hf O O O O O Hf Hf O O O O Hf O Hf O O Ag Ag Ag Ag Ag O O Ag Ag O Ag O", "tags": "001010011000010001111111000001010000111000110110110101100110010001101110211221221112112121212112221212111221111211212211222211222212122112121221111111111111", "positions_angstrom": [[4.132, 8.754, 6.159], [2.688, 8.373, 5.457], [8.163, 9.758, 13.266], [7.721, 10.191, 6.52], [9.575, 10.064, 13.918], [3.812, 10.216, 6.767], [1.936, 1.716, 6.277], [4.107, 2.966, 10.458], [3.984, 8.973, 12.276], [5.612, 3.394, 6.871], [0.353, 2.418, 8.367], [10.269, 0.332, 6.873], [8.254, 7.881, 8.694], [9.447, 2.849, 10.535], [8.756, 3.938, 8.129], [3.432, 5.638, 8.577], [9.342, 2.672, 8.961], [1.593, 2.592, 10.55], [2.216, 5.971, 13.042], [6.467, 1.905, 10.477], [4.752, 8.419, 10.918], [6.236, 4.662, 10.586], [8.083, 8.317, 12.539], [0.4, 4.62, 11.675], [0.407, 1.832, 6.829], [3.043, 1.366, 8.547], [9.001, 9.326, 8.677], [4.945, 4.82, 6.448], [0.233, 7.231, 5.778], [1.555, 6.541, 10.422], [9.237, 6.753, 6.217], [3.654, 7.957, 9.825], [8.638, 3.799, 6.502], [2.546, 6.866, 9.202], [3.883, 5.871, 7.022], [1.753, 7.31, 6.304], [1.067, 6.056, 11.91], [6.143, 3.264, 15.653], [3.081, 0.573, 11.068], [9.83, 2.774, 6.002], [2.514, 5.866, 6.127], [5.71, 3.415, 8.475], [0.24, 2.267, 12.809], [0.316, 3.035, 11.426], [7.04, 8.724, 6.301], [6.624, 4.804, 15.648], [7.146, 9.778, 14.537], [8.46, 1.379, 8.483], [5.644, 3.249, 10.05], [7.75, 0.29, 12.068], [4.424, 7.41, 7.047], [8.759, 6.903, 12.895], [5.634, 8.903, 5.497], [6.84, 6.122, 10.956], [6.331, 0.534, 11.337], [9.16, 6.843, 7.84], [8.917, 5.226, 5.789], [2.947, 1.876, 10.103], [7.781, 7.03, 9.973], [3.354, 1.25, 6.978], [6.888, 8.104, 7.823], [10.315, 6.961, 12.454], [7.098, 3.296, 6.206], [4.581, 2.198, 6.467], [8.854, 0.055, 7.633], [5.248, 0.801, 12.513], [5.768, 9.686, 10.525], [1.863, 7.658, 7.924], [7.856, 5.772, 12.164], [5.592, 7.092, 11.356], [3.79, 0.105, 12.455], [8.114, 7.74, 5.554], [9.362, 1.294, 23.364], [4.512, 9.173, 16.819], [0.251, 6.108, 18.576], [6.553, 1.291, 23.415], [9.363, 4.796, 23.362], [2.047, 8.429, 19.735], [1.623, 3.042, 21.603], [4.118, 8.292, 23.366], [5.471, 4.328, 19.145], [2.74, 4.706, 19.772], [7.028, 0.544, 16.043], [0.157, 10.041, 22.991], [8.911, 3.126, 17.974], [3.952, 2.927, 19.22], [4.113, 1.299, 23.36], [7.142, 2.249, 14.824], [7.99, 1.293, 21.892], [6.404, 9.796, 17.707], [4.154, 6.542, 21.406], [5.877, 8.173, 20.033], [9.369, 8.294, 23.365], [6.754, 6.489, 18.005], [7.992, 4.855, 19.776], [4.11, 4.796, 23.366], [6.552, 4.792, 23.416], [4.148, 3.049, 21.406], [9.01, 10.211, 18.847], [5.407, 6.543, 22.991], [7.07, 6.682, 15.999], [2.742, 4.794, 21.89], [7.208, 3.046, 18.964], [8.797, 6.528, 18.855], [5.301, 6.406, 19.355], [6.873, 3.043, 21.602], [0.16, 6.543, 22.987], [0.31, 0.293, 18.806], [8.857, 7.14, 16.942], [5.492, 1.673, 19.517], [8.761, 0.132, 16.946], [9.399, 3.042, 21.408], [2.0, 6.513, 19.226], [2.198, 10.286, 18.743], [7.99, 4.793, 21.891], [5.768, 10.122, 19.639], [9.402, 10.041, 21.407], [1.303, 4.793, 23.413], [2.605, 9.998, 16.748], [3.29, 1.613, 15.654], [1.303, 1.292, 23.419], [6.559, 8.294, 23.417], [6.876, 10.042, 21.599], [5.402, 3.043, 22.989], [7.888, 1.108, 19.72], [1.536, 2.481, 15.399], [6.878, 6.544, 21.605], [5.41, 10.041, 22.99], [1.626, 10.043, 21.603], [4.153, 10.04, 21.408], [8.566, 8.368, 19.598], [9.403, 6.544, 21.405], [2.694, 1.368, 19.86], [2.745, 8.294, 21.891], [2.739, 1.293, 21.892], [4.975, 0.293, 15.836], [3.054, 0.51, 13.816], [1.629, 6.545, 21.597], [3.743, 6.861, 18.221], [0.153, 3.042, 22.992], [4.618, 3.051, 15.172], [7.994, 8.293, 21.892], [1.309, 8.291, 23.414], [4.117, 9.667, 18.73], [1.767, 4.229, 14.249], [10.394, 2.705, 16.613], [9.677, 4.845, 15.202], [0.22, 3.117, 19.412], [3.84, 6.993, 14.116], [8.531, 6.626, 14.476], [5.325, 7.664, 15.688], [1.02, 0.079, 13.724], [8.992, 2.418, 13.865], [3.293, 2.183, 17.55], [9.856, 8.723, 15.71], [6.383, 2.534, 17.126]]}, "run_times": ["melt and quench of 2 cells with the learned potential PET-MAD, 64 runs (156 atoms): 2,082 to 5,046 s each on 4 vCPUs (AMD EPYC, Intel Xeon).", "r²SCAN relaxation, 124 runs (156 atoms): 103 to 966 s each on 16 vCPUs (AMD EPYC, Intel Xeon).", "HSE06 single point, 4 runs (156 atoms): 426 to 676 s each on 16 vCPUs (AMD EPYC, Intel Xeon)."]}